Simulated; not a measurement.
{"fragment": "Mo(HCl)NCl2", "formula": "MoHNCl3", "face": "β-Mo₂N(001)", "about": "Part of a network of reactions for the thermal atomic layer deposition of Mo2N on itself. The slab was cut from the crystal at rev-vdW-DF2's lattice (a = 4.244, c = 7.987 Å), and is 10.3 Å thick, with its lowest 67% of atoms held and Mo and N outermost. In rev-vdW-DF2 it had the lowest surface energy of 12 endings with the film's own formula, of 8 low-index faces that aren't polar, each in its smallest cell. In rev-vdW-DF2's tests of this slab with Cl, CO and an adatom, a finer k-mesh than the energies' moved an energy of adsorption by up to 0.03 eV (1.3%), a wider cell (where the site was the same) by 0.01 eV (0.4%), and more held layers by 0.01 eV (0.6%), where the percentages are of those energies' mean size. In rev-vdW-DF2 3.5% of the bulk crystal's phonon modes are imaginary, down to 125i cm⁻¹, so it may distort, though this slab didn't. By that functional's static energies this ending would take up more N wherever the film is stable, so a lone fragment here binds to a face that would probably be partly covered. Vibrations are taken on a rigid slab, so by the reduced mass the stretch of a bond to one of its N, other than H's, can be a quarter or more too low. The film is taken to be this form of the crystal, though it may grow in another, or be amorphous.", "method": "Plane-wave PAW DFT. rev-vdW-DF2 made the structures and vibrations, from starts that learned potentials proposed, and r²SCAN+rVV10, optB88-vdW and RPBE are single points on those structures. optB88-vdW is close kin to rev-vdW-DF2, so their agreement shows little, and RPBE has no dispersion, so it binds large fragments too weakly. A star marks what is adsorbed. Each fragment is alone in its cell on a clean face, where a film that grows is crowded and rough. Energies are electronic, with no zero-point energy unless they say so. The slab is Mo72N36, with its lowest 72 atoms held, in a cell of 1.08 nm² by 27.5 Å, with a dipole correction. Its k-mesh is 2×2 shifted for structures and 3×3 shifted for energies, which are extrapolated from a Gaussian smearing of 0.2 eV. Each energy had a search for lower electronic states. rev-vdW-DF2's also tested for a magnet, and the other methods have spin only where it found one. Free molecules and solids were relaxed in rev-vdW-DF2 too, in cells and meshes of their own, and each method has one cutoff for them and the slab. Atoms count as bonded within 1.22 times the sum of their covalent radii plus 0.1 Å, and hollows of different stacking aren't told apart. Wavenumbers are with the slab held still, so by the reduced mass the stretch of a bond to one of its atoms is too low, by up to about half where that atom is much the lighter.", "search": "The learned potential PET-MAD relaxed 112 starts, which were made by docking it at random sites. It then tried 96 changes to the lowest. Another learned potential relaxed 144 more starts. DFT relaxed 5 of the proposed structures.", "known_errors": ["Against 9 binding energies of H, O and small molecules on Ru, Rh and Ir, derived from measurements, the mean absolute error was 0.33 eV (29% of the mean size) in rev-vdW-DF2, 0.49 (43%) in r²SCAN+rVV10, 0.33 (29%) in optB88-vdW and 0.29 (25%) in RPBE. In rev-vdW-DF2, all of them were too strong. RPBE's error is mostly that of NH₃ and two alkanes, which it binds too weakly or not at all. In rev-vdW-DF2, 7 differences between them of over 0.2 eV (0.61 on average) were 25% off, and 100% had the right sign. So rev-vdW-DF2 missed our pass mark (0.2 eV and 25%, with differences under 50% off and 85% right in sign). Trends between faces are barely tested. No measured case had a halogen, a precursor or a large ligand, or was on Mo or a compound.", "In all 26 whole reactions that were checked against tabulated enthalpies (of metal halides, carbonyls and RuO₄), all four methods put the way from the gaseous precursor to the film too far uphill, by a mean 1.6 to 1.9 eV a molecule (47% to 57% of the mean size). Their spread doesn't show this error, and how it's shared among the steps is unknown.", "A random 75 early fragments were searched again, about three times as hard and from another seed. In rev-vdW-DF2 that found a state over 0.1 eV lower (3% of a mean formation energy) in 6 of them, by at most 0.8 eV. The larger ones among them had had about 50 to 65 starts on PET-MAD, where later ones have 112."], "first_starts_that_became_something_else_on_PET-MAD": {"MoNCl3* + H*": 38, "MoNCl2* + Cl* + H*": 22, "MoNCl2* + HCl*": 11, "Mo(HCl)NCl* + Cl*": 9, "others": 13}, "formation_energy_eV": {"reaction": "Mo(solid) + 3 HCl(g) + NH3(g) → Mo(HCl)NCl2* + 2.5 H2(g)", "rev-vdW-DF2": -3.41, "r²SCAN+rVV10": -3.74, "optB88-vdW": -3.69, "RPBE": -1.67, "range": "2.07 eV, 66% of their mean size (0.33 eV without RPBE)", "signs": "agree"}, "in_rev-vdW-DF2": {"bonded": "Mo to 4 Mo; Cl to 1 Mo (×3); N to 1 Mo", "bonds_to_the_slab_Å": {"Mo1–Mo(s)": [2.71, 2.87, 2.92, 3.23], "Cl2–Mo(s)": [2.72], "Cl4–Mo(s)": [2.56], "Cl5–Mo(s)": [2.5], "N6–Mo(s)": [2.05]}, "own_bonds_Å": {"Cl2–H3": 1.34, "Mo1–Cl4": 2.45, "Mo1–Cl5": 2.41, "Mo1–N6": 1.72}, "bader_charge_e": -1.0, "bader_charges_e": {"Mo1": 1.12, "Cl2": -0.37, "H3": 0.34, "Cl4": -0.59, "Cl5": -0.58, "N6": -0.92}, "work_function_eV": {"clean": 4.15, "with_it": 4.15}, "d_band_centre_of_the_bonded_atoms_when_clean_eV": -0.3, "largest_move_of_a_slab_atom_Å": 0.15, "wavenumbers_cm-1": "71 76 91 96 118 121 155 163 180 199 266 292 321 415 434 580 885 2194", "poses_and_their_eV_above_it_on_the_structures_mesh": [["Mo to 4 Mo; Cl to 1 Mo (×3); N to 1 Mo", 0.0], ["Mo to 4 Mo; Cl to 1 Mo (×2); N to 1 Mo", 0.06], ["Mo to 4 Mo; Cl to 1 Mo (×3); N to 1 Mo", 0.24], ["Mo to 4 Mo; Cl to 1 Mo (×2); N to 2 Mo", 0.37], ["Mo to 4 Mo; Cl to 1 Mo (×2); N to 2 Mo", 0.41]], "structure_Å": "Mo1 0.00 0.00 1.80; Cl2 2.27 1.95 2.41; H3 2.60 0.66 2.55; Cl4 1.99 -1.33 2.34; Cl5 -1.35 1.93 2.28; N6 -1.20 -1.23 1.78; Mo(s) 1.79 1.72 -0.26; Mo(s) -1.21 -1.26 -0.27; Mo(s) -1.15 1.70 -0.20; Mo(s) 1.74 -1.22 -0.20"}, "run_times": ["a search for a fragment's poses with the learned potential PET-MAD (114 atoms): 1,016 s on 16 vCPUs (Intel Xeon).", "relaxations with a learned potential, and not DFT (114 atoms): 35 s on one shared H100.", "rev-vdW-DF2 relaxation of a slab, 6 runs (108 to 114 atoms): 56 to 619 s each on 16 vCPUs (AMD EPYC, Intel Xeon).", "rev-vdW-DF2 single point on a slab, with a search for lower electronic states, 4 runs (108 to 114 atoms): 31 to 1,487 s each on 16 vCPUs (AMD EPYC, Intel Xeon).", "r²SCAN+rVV10 single point on a slab, with a search for lower electronic states, 2 runs (108 to 114 atoms): 227 to 927 s each on 16 vCPUs (AMD EPYC, Intel Xeon).", "optB88-vdW single point on a slab, with a search for lower electronic states, 2 runs (108 to 114 atoms): 78 to 95 s each on 16 vCPUs (AMD EPYC, Intel Xeon).", "RPBE single point on a slab, with a search for lower electronic states, 2 runs (108 to 114 atoms): 67 to 122 s each on 16 vCPUs (AMD EPYC, Intel Xeon).", "rev-vdW-DF2 force constants of an adsorbate by finite differences in the DFT code (114 atoms): 824 s on 16 vCPUs (Intel Xeon)."]}